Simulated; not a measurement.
{"series": "A molecule breaks one of its bonds on a bare surface (the surface: a free monolayer of WSe₂)", "what_changes": "the etchant", "about": "These values are gathered from the members' own records, and the series may have further members that aren't given here. A pair of members is compared in the methods that have both. The methods disagree on it if two put it in opposite orders, each by more than any stated margin, and it's otherwise too close to tell if one is within that margin. Signs are counted likewise. A percentage is null where the mean size is within the margin. Agreement between methods doesn't show that they're right.", "quantities": [{"quantity": "the largest rise on the whole way from the reactants to the products, any desorption included, in eV", "methods_and_checks": ["Plane-wave PAW DFT on slabs in the DFT code, with no zero-point terms. A learned potential proposed the structures, r²SCAN+rVV10 converged them, and any other method is a single point on those. This sort of step hasn't been checked against measurements. Where 17 saddles from the same search were set against experiments, mostly for small molecules on silicon and metals, r²SCAN+rVV10's energy from the gas was off by 0.38 eV on average (70% of their mean size), and too low in 16. RPBE has no dispersion term, so can put a state that dispersion binds, as it does a large adsorbed molecule, far too high. The methods' agreement is therefore also counted without it."], "members": [{"member": "F₂", "note": "No saddle was found.", "r²SCAN+rVV10": 0.0}, {"member": "O₃", "note": "Its own record lists a doubt.", "r²SCAN+rVV10": 0.7, "HSE06-D3(BJ)": 0.9, "rev-vdW-DF2": 0.67, "RPBE": 0.76}]}, {"quantity": "the reaction energy, in eV", "methods_and_checks": ["Plane-wave PAW DFT on slabs in the DFT code, with no zero-point terms. A learned potential proposed the structures, r²SCAN+rVV10 converged them, and any other method is a single point on those. This sort of step hasn't been checked against measurements. Where 17 saddles from the same search were set against experiments, mostly for small molecules on silicon and metals, r²SCAN+rVV10's energy from the gas was off by 0.38 eV on average (70% of their mean size), and too low in 16. RPBE has no dispersion term, so can put a state that dispersion binds, as it does a large adsorbed molecule, far too high. The methods' agreement is therefore also counted without it. A member's note names its product. In a plain one just one of the gas's bonds has parted, no halogen has taken the site of one of the surface's anions, and no two of those have bonded. A product that has reacted further can lie far lower, and so doesn't compare with plain ones."], "members": [{"member": "F₂", "note": "Its path ends as 2 F (together on 1 Se).", "r²SCAN+rVV10": -2.04, "HSE06-D3(BJ)": -1.8, "rev-vdW-DF2": -1.98, "RPBE": -1.39, "ωB97M-V": -1.68}, {"member": "O₃", "note": "Its own record lists a doubt. Its path ends as O (on 1 Se) + O₂ (near the surface, with no covalent bond to it). DFT also met a lower product, in which one of the gas's atoms lies under the surface, for a reaction energy of -2.25 eV in r²SCAN+rVV10.", "r²SCAN+rVV10": -1.48, "HSE06-D3(BJ)": -1.5, "rev-vdW-DF2": -1.02, "RPBE": -0.79}], "agreement": {"margin": 0.03, "all methods but RPBE": {"on_each_member's_sign": {"agree": 2, "disagree": 0}, "on_each_pair's_order": {"agree": 1, "disagree": 0}}, "all methods": {"on_each_member's_sign": {"agree": 2, "disagree": 0}, "on_each_pair's_order": {"agree": 1, "disagree": 0}}, "HSE06-D3(BJ) against r²SCAN+rVV10": {"on_each_member's_sign": {"agree": 2, "disagree": 0}, "on_each_pair's_order": {"agree": 1, "disagree": 0}, "mean_difference": 0.11, "mean_absolute_difference_as_percent_of_the_mean_size": 7.4, "mean_absolute_difference_in_changes_between_members_as_percent_of_their_mean_size": 46.4}, "rev-vdW-DF2 against r²SCAN+rVV10": {"on_each_member's_sign": {"agree": 2, "disagree": 0}, "on_each_pair's_order": {"agree": 1, "disagree": 0}, "mean_difference": 0.26, "mean_absolute_difference_as_percent_of_the_mean_size": 14.8, "mean_absolute_difference_in_changes_between_members_as_percent_of_their_mean_size": 71.4}, "RPBE against r²SCAN+rVV10": {"on_each_member's_sign": {"agree": 2, "disagree": 0}, "on_each_pair's_order": {"agree": 1, "disagree": 0}, "mean_difference": 0.67, "mean_absolute_difference_as_percent_of_the_mean_size": 38.1, "mean_absolute_difference_in_changes_between_members_as_percent_of_their_mean_size": 7.1}}}]}